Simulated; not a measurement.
{"formula": "Hg3Se2F2", "space_group": "I2_13", "property": "relaxed structure and formation energy", "method": {"name": "r²SCAN", "program": "dft", "known_error": "On compounds other than oxides and halides in our tests, it missed measured formation enthalpies by 0.06 eV per atom and volumes by 1.6% on average. Its competing phases and elements may have used any of our builds. Put on one zero, their energies agreed within 0.13 meV per atom in nine of ten, but about one magnetic run in fifty ended in another state."}, "notes": ["The values with spin–orbit coupling rest on a further run, with no atom moved. All the others leave it out.", "The hull is built from a list of measured and predicted phases of these elements, in the same method. Most of those were relaxed by a learned potential and then loosely by DFT, which in a few left the potential's cell as it was.", "The relaxed crystal is itself among the listed phases, one from the Materials Project.", "The gap in r²SCAN is typically 20 to 30% too narrow, by our tests."], "values": {"formation_energy_eV_per_atom": -0.896, "energy_above_hull_meV_per_atom": 0, "cohesive_energy_eV_per_atom": 2.07, "band_gap_eV": 2.09, "gap_is_direct": false, "least_direct_gap_eV": 2.2, "density_g_per_cm3": 8.79, "volume_Å3_per_atom": 21.54, "magnetic_order": "none", "formation_energy_with_spin_orbit_eV_per_atom": -0.895, "band_gap_with_spin_orbit_eV": 2.09, "least_direct_gap_with_spin_orbit_eV": 2.2, "dimensions_of_bonding": 3, "is_polar": false, "nearest_neighbours_Å": {"Hg–Se": 2.51, "Hg–F": 2.58}, "neighbours": {"Hg": "2 Se at 2.51 Å and 2 F at 2.58 Å [HgSe₂F₂, with angles of 90, 98, 121 and 163°]", "Se": "3 Hg at 2.51 Å", "F": "3 Hg at 2.58 Å"}, "shortest_distances_of_other_pairs_Å": {"Hg–Hg": 3.6}, "lowest_mixture_of_other_formulas": [{"formula": "Hg2SeF2", "space_group": "P2_1/c", "share_of_atoms": 0.714, "formation_energy_eV_per_atom": -1.101, "structure_is_from": "Alexandria"}, {"formula": "HgSe", "space_group": "P3_221", "share_of_atoms": 0.286, "formation_energy_eV_per_atom": -0.261, "structure_is_from": "the Materials Project"}], "energy_above_that_mixture_meV_per_atom": -35}, "structure": {"cell": {"a": 8.449}, "sites": [["Hg", "12b", 0.3348, 0, 0.25], ["Se", "8a", 0.2911, 0.2911, 0.2911], ["F", "8a", 0.015, 0.015, 0.015]], "relaxed_in": "r²SCAN", "before_relaxation": {"source": "a calculated one from the Materials Project", "space_group": "I2_13", "cell": {"a": 8.482}, "sites": [["Hg", "12b", 0.3361, 0, 0.25], ["Se", "8a", 0.2903, 0.2903, 0.2903], ["F", "8a", 0.0114, 0.0114, 0.0114]]}}, "notes_on_the_results": {"notes": ["DFT reaches this structure both by itself and after a learned potential has taken the relaxation's first steps. No distortion of lower symmetry was looked for, except any that an order of spins or orbitals brings, so the crystal may be unstable against one.", "Through its 2 Se and 2 F, Hg shares corners with 8 Hg (Hg–Se/F–Hg 92 to 114°).", "The formation energy is relative to solid Hg, trigonal Se and F₂ molecules.", "The HgSe in the mixture lies 5 meV per atom below its usual form, which is in space group F-43m (COD 9000047).", "Another structure of this formula, one built by analogy with a form of Hg₃Se₂I₂, in space group Imma, lies 5 meV per atom below the crystal, which counts as a tie, and its volume is about 8% larger.", "No moments survive from a start with parallel spins.", "The band gap is indirect, from a point near k = (0.2, 0.2, 0) to Γ. At their nearest, the two edges' k-points lie 0.21 Å⁻¹ apart. The least direct gap lies at a point near k = (0.03, 0.03, 0.03). Here k is in the reciprocal axes of the conventional cell."]}, "run_times": {"relaxation_and_ground_state": ["r²SCAN single point, 3 runs (14 atoms): from 17 s (32 k-points, spin-polarised) to 44 s (3×3×3 k-mesh, spin-polarised) on 4 vCPUs, summing to 90 s.", "r²SCAN relaxation, 4 runs (14 atoms): from 11 s (3×3×3 k-mesh, 3 steps) to 22 s (32 k-points, 7 steps) on 4 vCPUs (Intel Xeon 6975P-C), summing to 74 s.", "r²SCAN single point with band energies, 4 runs (14 atoms, 32 k-points): from 11 s (bands at 23 k-points) to 27 s (bands at 19 k-points) on 4 vCPUs, summing to 84 s.", "r²SCAN+SOC single point with band energies (14 atoms, 3×3×3 k-mesh, bands at 8 k-points): 43 s on 4 vCPUs (Intel Xeon 6975P-C).", "Together these used 19 vCPU-minutes."]}}